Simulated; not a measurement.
{"formula": "Y3Ag3Zn8", "space_group": "Immm", "property": "relaxed structure and formation energy", "method": {"name": "r²SCAN", "program": "dft", "known_error": "On alloys and other crystals with few anions or none in our tests, it missed measured formation enthalpies by 0.05 eV per atom and volumes by 1.5% on average. Its competing phases and elements may have used any of our builds. Put on one zero, their energies agreed within 0.13 meV per atom in nine of ten, but about one magnetic run in fifty ended in another state."}, "notes": ["A learned potential took the relaxation's first steps, and DFT finished it. No distortion of lower symmetry was looked for, except any that an order of spins or orbitals brings, so the crystal may be unstable against one.", "The hull is built from a list of measured and predicted phases of these elements, in the same method. Most of those were relaxed by a learned potential and then loosely by DFT, which in a few left the potential's cell as it was.", "In our tests the cohesive energies of 22 transition metals missed by 0.4 eV per atom on average, and a compound carries its elements' errors in proportion.", "The states at the Fermi level are averaged over about 0.1 eV.", "A label such as Y1 counts that element's sites, in the structure's order.", "The formation energy is relative to hcp Y (ferromagnetic in r²SCAN, unlike the real metal; the moments lower that metal by about 40 meV per Y atom), fcc Ag and hcp Zn.", "Our list of phases has no other structure of this formula, so none was compared."], "structure": {"cell": {"a": 4.365, "b": 8.859, "c": 13.181}, "sites": [["Y", "2a", 0, 0, 0], ["Y", "4i", 0, 0, 0.2999], ["Ag", "2d", 0.5, 0, 0.5], ["Ag", "4h", 0, 0.2067, 0.5], ["Zn", "8l", 0, 0.2766, 0.138], ["Zn", "8l", 0, 0.3613, 0.3314]], "relaxed_in": "r²SCAN", "before_relaxation": {"source": "a calculated one from the Alexandria database", "space_group": "Immm", "cell": {"a": 4.396, "b": 8.991, "c": 13.299}, "sites": [["Y", "2a", 0, 0, 0], ["Y", "4i", 0, 0, 0.3006], ["Ag", "2d", 0.5, 0, 0.5], ["Ag", "4h", 0, 0.2087, 0.5], ["Zn", "8l", 0, 0.2768, 0.1377], ["Zn", "8l", 0, 0.3621, 0.3303]]}}, "values": {"formation_energy_eV_per_atom": -0.338, "energy_above_hull_meV_per_atom": 17, "cohesive_energy_eV_per_atom": 2.68, "band_gap_eV": 0.0, "states_at_fermi_level_per_eV_per_atom": 0.49, "unenhanced_sommerfeld_coefficient_mJ_per_K2_per_mol_of_atoms": 1.15, "density_g_per_cm3": 7.25, "volume_Å3_per_atom": 18.2, "magnetic_order": "none", "dimensions_of_bonding": 3, "is_polar": false, "nearest_neighbours_Å": {"Zn–Zn": 2.46, "Ag–Zn": 2.61, "Y–Zn": 3.04}, "neighbours": {"Y1": "12 Zn (4 at 3.05 and 8 at 3.35 Å) and 4 Ag at 3.39 Å", "Y2": "12 Zn at 3.04 to 3.25 Å and 4 Ag (2 at 3.21 and 2 at 3.42 Å)", "Ag1": "4 Zn at 2.69 Å, 4 Ag at 2.85 Å and 4 Y at 3.42 Å [cuboctahedron]", "Ag2": "6 Zn (2 at 2.61 and 4 at 2.84 Å), 2 Ag at 2.85 Å and 4 Y (2 at 3.21 and 2 at 3.39 Å)", "Zn1": "3 Zn (2 at 2.53 and 1 at 2.66 Å), 3 Ag (1 at 2.69 and 2 at 2.84 Å) and 4 Y (1 at 3.05, 2 at 3.06 and 1 at 3.25 Å)", "Zn2": "4 Zn (1 at 2.46, 2 at 2.53 and 1 at 2.66 Å), 1 Ag at 2.61 Å and 5 Y (2 at 3.04, 1 at 3.23 and 2 at 3.35 Å)"}, "shortest_distances_of_other_pairs_Å": {"Y–Y": 3.95}, "lowest_mixture_of_other_formulas": [{"formula": "Y2Ag4Zn3", "space_group": "Fmmm", "share_of_atoms": 0.482, "formation_energy_eV_per_atom": -0.333, "structure_is_from": "Alexandria"}, {"formula": "Y3Zn11", "space_group": "Immm", "share_of_atoms": 0.438, "formation_energy_eV_per_atom": -0.381, "structure_is_from": "the Materials Project"}, {"formula": "YZn5", "space_group": "P6/mmm", "share_of_atoms": 0.08, "formation_energy_eV_per_atom": -0.345, "structure_is_from": "the Materials Project"}], "energy_above_that_mixture_meV_per_atom": 17}, "notes_on_the_results": {"notes": ["No lower state came from starting with parallel or opposed spins."]}, "run_times": {"relaxation_and_ground_state": ["The learned potential PET-MAD, first guess at the structure, which DFT may not use (14 atoms): 17 s on 4 vCPUs (AMD EPYC).", "r²SCAN single point, 3 runs (14 atoms): from 13 s (135 k-points, light settings) to 19 s (40 k-points, spin-polarised) on 4 vCPUs (AMD EPYC), summing to 46 s.", "r²SCAN single point, 10 runs: from 7 s (14 atoms, 135 k-points, spin-polarised, light settings) to 33 s (28 atoms, 72 k-points, spin-polarised, light settings) on 16 vCPUs (AMD EPYC), summing to 2.8 min.", "r²SCAN relaxation, 2 runs (14 atoms): 12 s (144 k-points, 6 steps) and 18 s (400 k-points, 4 steps) on 16 vCPUs (AMD EPYC).", "r²SCAN single point with band energies (14 atoms, 189 k-points, bands at 161 k-points): 19 s on 16 vCPUs (AMD EPYC).", "Together these used 62 vCPU-minutes."]}}